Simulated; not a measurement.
{"formula": "ScZr3Fe8", "space_group": "R3m", "property": "relaxed structure and formation energy", "method": {"name": "r²SCAN", "program": "dft", "known_error": "On magnetic metals in our tests, it missed measured formation enthalpies by 0.08 eV per atom and volumes by 2% on average. Its competing phases and elements may have used any of our builds. Put on one zero, their energies agreed within 0.13 meV per atom in nine of ten, but about one magnetic run in fifty ended in another state."}, "notes": ["A learned potential took the relaxation's first steps, and DFT finished it. No distortion of lower symmetry was looked for, except any that an order of spins or orbitals brings, so the crystal may be unstable against one.", "The hull is built from a list of measured and predicted phases of these elements, in the same method. Most of those were relaxed by a learned potential and then loosely by DFT, which in a few left the potential's cell as it was.", "In our tests the cohesive energies of 22 transition metals missed by 0.4 eV per atom on average, and a compound carries its elements' errors in proportion.", "The states at the Fermi level are averaged over about 0.1 eV.", "A label such as Zr1 counts that element's sites, in the structure's order.", "The formation energy is relative to hcp Sc (ferromagnetic in r²SCAN, unlike the real metal; the moments lower that metal by about 40 meV per Sc atom), ω-Zr (lower in r²SCAN than its usual form) and ferromagnetic bcc Fe.", "Our list of phases has no other structure of this formula, so none was compared.", "r²SCAN puts the magnetic metals Cr, Fe and Co too low in energy beside many of their compounds, so one that has been made can seem unstable, most of all where that element is among its competing phases. In our tests, the formation energies of CoSb, Co₂P, Zr₂Co, HfCo₂, FeGe, FeSi and Cr₃Si lay about 0.1 to 0.2 eV per atom above measured ones, but those of Pt's alloys with Cr or Fe (CrPt₃, FePt, FePt₃ and Fe₃Pt) lay about as far below.", "r²SCAN can give a metal moments that are too large, or that the real one lacks, and can choose the wrong order."], "values": {"formation_energy_eV_per_atom": -0.207, "energy_above_hull_meV_per_atom": 0, "cohesive_energy_eV_per_atom": 5.07, "band_gap_eV": 0.0, "states_at_fermi_level_per_eV_per_atom": 0.52, "unenhanced_sommerfeld_coefficient_mJ_per_K2_per_mol_of_atoms": 1.24, "density_g_per_cm3": 7.15, "volume_Å3_per_atom": 14.82, "magnetic_order": "ferrimagnetic", "kind_of_order_is_decided_in_this_method": true, "net_moment_μB_per_formula_unit": 14.02, "dimensions_of_bonding": 3, "is_polar": true, "nearest_neighbours_Å": {"Fe–Fe": 2.5, "Zr–Fe": 2.92, "Sc–Fe": 2.93}, "neighbours": {"Sc": "12 Fe (3 at 2.93 and 9 at 2.94 Å) and 4 Zr (1 at 3.05 and 3 at 3.06 Å)", "Zr1": "12 Fe (6 at 2.93, 3 at 2.94 and 3 at 2.96 Å), 1 Sc at 3.05 Å and 3 Zr at 3.08 Å", "Zr2": "12 Fe at 2.94 Å and 4 Zr (3 at 3.08 and 1 at 3.09 Å)", "Zr3": "12 Fe (3 at 2.92, 3 at 2.93 and 6 at 2.95 Å), 3 Sc at 3.06 Å and 1 Zr at 3.09 Å", "Fe1": "6 Fe (3 at 2.50 and 3 at 2.51 Å), 3 Zr at 2.93 Å and 3 Sc at 2.94 Å [icosahedron]", "Fe2": "6 Fe at 2.51 Å and 6 Zr at 2.94 Å [icosahedron]", "Fe3": "6 Fe (3 at 2.50 and 3 at 2.51 Å), 4 Zr (1 at 2.92, 2 at 2.93 and 1 at 2.94 Å) and 2 Sc at 2.94 Å [icosahedron]", "Fe4": "6 Fe (2 at 2.50 and 4 at 2.51 Å), 1 Sc at 2.93 Å and 5 Zr (2 at 2.94, 2 at 2.95 and 1 at 2.96 Å) [icosahedron]"}, "lowest_mixture_of_other_formulas": [{"formula": "ZrFe2", "space_group": "Fd-3m", "share_of_atoms": 0.5, "formation_energy_eV_per_atom": -0.199, "structure_is_from": "the Materials Project"}, {"formula": "ScZrFe4", "space_group": "F-43m", "share_of_atoms": 0.5, "formation_energy_eV_per_atom": -0.211, "structure_is_from": "the Materials Project"}], "energy_above_that_mixture_meV_per_atom": -1}, "structure": {"cell": {"a": 5.01, "c": 24.54}, "sites": [["Sc", "3a", 0, 0, 0], ["Zr", "3a", 0, 0, 0.1242], ["Zr", "3a", 0, 0, 0.5002], ["Zr", "3a", 0, 0, 0.626], ["Fe", "3a", 0, 0, 0.3128], ["Fe", "3a", 0, 0, 0.8126], ["Fe", "9b", 0.1664, 0.8336, 0.3959], ["Fe", "9b", 0.1666, 0.8334, 0.896]], "relaxed_in": "r²SCAN", "before_relaxation": {"source": "a calculated one from the Alexandria database", "space_group": "R3m", "cell": {"a": 4.965, "c": 24.359}, "sites": [["Sc", "3a", 0, 0, 0], ["Zr", "3a", 0, 0, 0.1242], ["Zr", "3a", 0, 0, 0.5006], ["Zr", "3a", 0, 0, 0.6265], ["Fe", "3a", 0, 0, 0.313], ["Fe", "3a", 0, 0, 0.8128], ["Fe", "9b", 0.1665, 0.8335, 0.3962], ["Fe", "9b", 0.1666, 0.8334, 0.8962]]}}, "notes_on_the_results": {"notes": ["The relaxed crystal is itself among the listed phases, one from Alexandria."]}, "run_times": {"relaxation_and_ground_state": ["The learned potential PET-OMat, first guess at the structure, which DFT may not use (12 atoms): 9 s on 4 vCPUs (AMD EPYC).", "r²SCAN single point, 2 runs (12 atoms, spin-polarised): 56 s (64 k-points) and 1.8 min (256 k-points, light settings) on 4 vCPUs (AMD EPYC).", "r²SCAN relaxation, 5 runs (spin-polarised): from 24 s (12 atoms, 256 k-points, 5 steps) to 58 s (12 atoms, 256 k-points, 2 steps) on 16 vCPUs (AMD EPYC), summing to 3.0 min.", "r²SCAN single point, 9 runs (12 atoms, 256 k-points, light settings): from 24 s to 80 s (spin-polarised) on 4 vCPUs (AMD EPYC), summing to 7.2 min.", "r²SCAN single point, 15 runs (spin-polarised): from 18 s (12 atoms, 500 k-points) to 38 s (24 atoms, 128 k-points, light settings) on 16 vCPUs (AMD EPYC), summing to 7.1 min.", "r²SCAN single point with band energies (12 atoms, 500 k-points, bands at 150 k-points, spin-polarised): 45 s on 16 vCPUs (AMD EPYC).", "Together these used 3.5 vCPU-hours."]}}